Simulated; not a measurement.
{"formula": "Ba4B2ON4", "space_group": "Cmce", "property": "lattice thermal conductivity", "of": {"temperature_K": 300}, "method": {"name": "the phonons' Boltzmann equation with three-phonon, four-phonon and isotope scattering, and wave-like tunnelling between branches, on forces from r²SCAN", "program": "The DFT code, phono3py 4.13 and FourPhonon 1.3, with our own scripts for the force constants", "known_error": "In our tests near 300 K, some in PBEsol, crystals that were too anharmonic for this method or had imaginary modes came out at 0.3 to 4 times the measured value."}, "notes": ["An element's sites are numbered in the order in which the structure lists them.", "Wavevectors q are in the reciprocal axes of the conventional cell.", "The remaining notes are on the crystal's structure and ground state.", "The gap in r²SCAN is typically 20 to 30% too narrow, by our tests."], "caution": "Some of these results are doubtful; see the notes after them.", "structure": {"cell": {"a": 15.813, "b": 7.295, "c": 7.323}, "sites": [["Ba", "8d", 0.1741, 0, 0], ["Ba", "8f", 0, 0.1936, 0.3065], ["B", "8d", 0.3623, 0, 0], ["O", "4a", 0, 0, 0], ["N", "16g", 0.1342, 0.13, 0.6289]], "relaxed_in": "r²SCAN", "starting_structure": "a measured one from the Crystallography Open Database"}, "values": {"conductivity_W_per_m_K": null}, "ground_state": {"method": "r²SCAN", "program": "dft", "energy_above_hull_meV_per_atom": 0, "magnetic_order": "none"}, "notes_on_the_results": {"notes": ["The conductivity isn't settled, since the calculation gives its phonons a mean width of 8.1% of their frequencies, which is too wide for the method, whose limit is 8%. That width may be the method's error, since the crystal has stiff bonds, with phonons up to 1743 cm⁻¹, and where such bonds swing, as in a molecular ion, this method can overstate four-phonon scattering. Without four-phonon scattering, whose calculated rates are unsure once they are so high, the mean width would be 4.3%. The fitted force constants give no imaginary phonon.", "The solution itself came to 1.14 W/(m K), as a mean over directions. That and the figures below may be far off, and count as no values. In our tests, crystals that were too anharmonic mostly came out at 0.4 to 0.9 times their measured conductivities, but CuI at 4 times. The force constants were fitted to the forces in 64 randomly displaced supercells, with Born charges found by perturbation theory with r²SCAN.", "By direction, the solution came to 0.94 W/(m K) along a, 1.18 along b and 1.30 along c.", "The heat capacity is 1.70 MJ/(m³ K). In displacements as large as classical thermal motion's, the cubic forces are 18% of the harmonic ones. The strongest bonds set that figure, which says little of a loosely held atom. Over all the modes, most of which carry little heat, the phonons' widths are on average 8.1% of their frequencies, and would be 4.3% without four-phonon scattering. Four-phonon collisions make 36% of the scattering of those that carry the heat.", "Half of the heat is carried by phonons below 37 cm⁻¹, and nine tenths below 276, in a spectrum that reaches 1743 and whose widest gap runs from 1057 to 1698. Half is carried by free paths of over 9.9 nm, in modes that hold 0.94% of the heat capacity. Half is carried by phonons that are faster than 2.1 km/s, and half by those that live longer than 4.4 ps. These medians follow whichever modes still carry the heat, so more scattering can raise them.", "By frequency, in steps of 50 cm⁻¹ from zero, the shares of the heat are 64, 16, 5, 2, 2, 5 and 5%, with 1% above 350. By branch, counted from the lowest at each wavevector, the first 6 carry 19, 25, 18, 6, 3 and 2%, and the other 60 together 28%.", "These are the 8 modes with the largest shares of the heat on this mesh of 294 wavevectors, each with its number of equivalent wavevectors, its frequency, speed and lifetime, and their joint share: branch 3 at q = (1/3, 0, 0), ×2, 30 cm⁻¹, 4.2 km/s, 18 ps, 5.0%; branch 3 at q = (0, 0, 1/7), ×2, 27 cm⁻¹, 4.0 km/s, 17 ps, 3.9%; branch 2 at q = (0, 1/7, 1/7), ×4, 20 cm⁻¹, 2.1 km/s, 26 ps, 3.0%; branch 3 at q = (1/3, 0, 1/7), ×4, 37 cm⁻¹, 3.5 km/s, 8.4 ps, 2.7%; branch 2 at q = (0, 0, 1/7), ×2, 17 cm⁻¹, 2.6 km/s, 26 ps, 2.6%; branch 2 at q = (1/3, 1/7, 1/7), ×8, 26 cm⁻¹, 2.2 km/s, 11 ps, 2.5%; branch 3 at q = (0, 1/7, 0), ×2, 28 cm⁻¹, 4.1 km/s, 9.5 ps, 2.4%; branch 4 at q = (0, 1/7, 1/7), ×4, 40 cm⁻¹, 4.0 km/s, 4.5 ps, 1.9%. The modes nearest Γ also stand for the longer waves that the mesh misses, so their shares, and those of the lowest frequencies, depend on the mesh. The four-phonon rates are sampled at random, so the lifetime and share of a mode that is scattered mostly that way can be far off.", "It would be 50% higher without four-phonon scattering, the same with one isotope of each element, and the same by relaxation times, which treat every collision as resisting the flow. Tunnelling between modes gives 30% of it, or 0.34 W/(m K), which is left out of the shares of the heat above. Our own correction for the longest sound waves, which phono3py's mesh samples poorly, gives 11% of the conductivity. In grains of 100 nm, whose walls scatter every phonon, it is 1.01 W/(m K), or 89% as much. Of the heat in those grains, tunnelling aside, half is carried below 40 cm⁻¹ and nine tenths below 285, and the lowest three branches carry 55%. With the bulk crystal's tunnelling, the conductivity within such a grain is 0.80 W/(m K) along a, 1.07 along b and 1.14 along c. Tunnelling isn't calculated again for the mean values without four-phonon scattering, with one isotope of each element and in grains, but is held at 0.34 W/(m K).", "By the fitted force constants, the lowest optical mode at Γ is 35 cm⁻¹, with 94% of its kinetic energy on Ba (60% on Ba1 and 34% on Ba2); and the lowest mode of the waves that double the cell, at the zone-boundary point q = (1, 0, 0), is 21 cm⁻¹, moving the atoms mostly along b, with 83% of its kinetic energy on Ba (58% on Ba2 and 25% on Ba1). Under 40 cm⁻¹ the fit can be off by tens of cm⁻¹, and can hide a weak instability.", "At 300 K its phonons are strongly damped. Heat then also shifts their frequencies, which is left out, and can change the value by a third or more. The widths and the four-phonon share may be too high, and the conductivity too low, since the crystal has stiff bonds, with phonons up to 1743 cm⁻¹, and where such bonds swing, as in a molecular ion, this method can overstate four-phonon scattering.", "A separate calculation of its harmonic spectrum, by frozen waves, found no imaginary mode at its own wavevectors."]}, "run_times": {"this_property": ["Drawing of randomly displaced supercells: 2 s on 4 vCPUs (AMD EPYC).", "r²SCAN single point, 68 runs: from 9 s (66 atoms, 4 k-points) to 33 s (110 atoms, 6 k-points) on 16 vCPUs (AMD EPYC), summing to 19 min.", "r²SCAN DFPT permittivity and Born charges with their ground state (22 atoms, 36 k-points, further k-points of its own for the field's response): 16 s on 16 vCPUs (AMD EPYC).", "phono3py and FourPhonon, phonon Boltzmann transport with three-phonon scattering and randomly sampled four-phonon processes, after a fit of force constants to given forces (22 atoms, 294 three-phonon q-points): 4.7 min on 16 vCPUs (AMD EPYC).", "Together these used 6.5 vCPU-hours."]}}